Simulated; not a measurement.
{"formula": "C10H14O2", "space_group": "P2_1/c", "property": "Bader charges", "method": {"name": "r²SCAN+rVV10, with Bader's analysis of the density", "program": "our DFT code", "known_error": "In our tests on over 100 crystals, our DFT code's and VASP's mean charges of an element differed by 0.01 e in the median, and by about 0.3 e at most, in perchlorates, where our DFT code's match a calculation with all the electrons."}, "notes": ["Sites are numbered by element in the order of the structure's list, and are given only where an element's atoms differ by 0.05 e or more.", "A Bader charge is not an oxidation state: in a salt it's usually smaller, and in an alloy it also counts how the atoms share the space.", "Our own script averages the atoms' charges, and gives any maximum of the density on a bond between two like atoms of a non-metal or metalloid to those atoms.", "The remaining notes are on the crystal's structure and ground state.", "In a crystal of molecules, the gap in r²SCAN+rVV10 was typically 35 to 45% narrower than by G₀W₀ in our tests."], "values": {"mean_charges_e": {"C": 0.18, "H": 0.04, "O": -1.17}, "charges_of_unlike_sites_e": {"C1": 0.46, "C2": 0.47, "C3": -0.05, "C4": -0.01, "C5": 0.01, "H1": 0.04, "H2": 0.03, "H3": 0.06, "H4": 0.07, "H5": 0.04, "H6": 0.03, "H7": 0.02}, "mean_basin_volumes_Å3": {"C": 9.7, "H": 6.5, "O": 13.4}}, "structure": {"cell": {"a": 6.361, "b": 8.733, "c": 9.098, "beta": 121.42}, "sites": [["C", "4e", 0.0372, 0.2456, 0.2581], ["C", "4e", 0.314, 0.582, 0.3632], ["C", "4e", 0.3445, 0.5919, 0.5261], ["C", "4e", 0.4294, 0.0239, 0.6584], ["C", "4e", 0.4694, 0.0103, 0.8352], ["H", "4e", 0.0549, 0.6582, 0.8297], ["H", "4e", 0.1311, 0.1761, 0.2092], ["H", "4e", 0.1711, 0.2111, 0.8855], ["H", "4e", 0.2264, 0.6645, 0.5491], ["H", "4e", 0.2398, 0.0578, 0.5645], ["H", "4e", 0.4585, 0.5858, 0.1137], ["H", "4e", 0.4456, 0.6082, 0.8434], ["O", "4e", 0.132, 0.656, 0.2209]], "relaxed_in": "r²SCAN+rVV10", "starting_structure": "a measured one from the Crystallography Open Database"}, "ground_state": {"method": "r²SCAN+rVV10", "program": "our DFT code", "energy_above_hull_meV_per_atom": 160, "magnetic_order": "none"}, "notes_on_the_results": {"notes": ["The remaining notes are on the crystal's structure and ground state.", "Its volume ends 5% smaller than in the measured structure from which it began. The calculation leaves out thermal and zero-point expansion."]}, "run_times": {"this_property": ["Our DFT code, r²SCAN+rVV10 single point with Bader charges (52 atoms, 90 k-points): 23 s on 16 vCPUs (Intel Xeon)."]}}